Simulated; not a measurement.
{"formula": "ZrIrSb", "space_group": "F-43m", "property": "elastic stiffness", "method": {"name": "r²SCAN, from the stresses under strains of about 1% with the atoms relaxed, at 0 K", "program": "dft", "known_error": "In our tests of r²SCAN on semiconductors and insulators without moments, the bulk modulus was typically 6% from the measured one (167 crystals), and the shear modulus 4%, mostly too high (57)."}, "notes": ["The constants are the independent ones, in Voigt's notation.", "The first three moduli are a polycrystal's, as Hill's means of Reuss's and Voigt's bounds, and they give the sound speeds and the Debye temperature. The hydrostatic bulk modulus is a single crystal's, in the limit of zero pressure. The minimum conductivity is Cahill's estimate of what vibrations alone would carry in the same solid fully disordered, at high temperature, and isn't the crystal's.", "An elastically stable crystal can still have unstable vibrations.", "The values leave out spin–orbit coupling.", "The remaining notes are on the crystal's structure and ground state.", "The gap in r²SCAN is typically 20 to 30% too narrow, by our tests.", "With spin–orbit coupling a gap in r²SCAN is usually too narrow, so it needn't be nearer the real one than the gap without."], "structure": {"cell": {"a": 6.33}, "sites": [["Zr", "4a", 0, 0, 0], ["Ir", "4c", 0.25, 0.25, 0.25], ["Sb", "4b", 0.5, 0.5, 0.5]], "relaxed_in": "r²SCAN", "starting_structure": "a calculated one, made by putting other elements into a structure from the Materials Project or the Crystallography Open Database and relaxing it with the learned potential PET-OMat"}, "values": {"bulk_modulus_GPa": 162, "shear_modulus_GPa": 76.8, "young_modulus_GPa": 199, "poisson_ratio": 0.3, "elastically_stable": true, "elastic_constants_GPa": {"C11": 260, "C12": 114, "C44": 79.4}, "density_g_per_cm3": 10.6, "hydrostatic_bulk_modulus_GPa": 162, "bulk_modulus_bounds_GPa": [162, 162], "shear_modulus_bounds_GPa": [76.8, 76.9], "universal_anisotropy_index": 0.01, "bulk_over_shear_modulus": 2.11, "young_moduli_along_x_y_z_GPa": [191, 191, 191], "linear_compressibilities_along_x_y_z_per_TPa": [2.05, 2.05, 2.05], "longitudinal_sound_speed_km_per_s": 5.0, "transverse_sound_speed_km_per_s": 2.69, "mean_sound_speed_km_per_s": 3.0, "debye_temperature_K": 323, "minimum_lattice_thermal_conductivity_W_per_m_K": 0.76}, "measured": ["Measured: Debye temperature 297 K (polycrystal, 97% dense, from elastic constants, from ultrasonic sound speeds).", "Measured: longitudinal speed of sound 4.479 km/s (polycrystal, 97% dense, 295 K, ultrasonic measurement).", "Measured: transverse speed of sound 2.486 km/s (polycrystal, 97% dense, 295 K, ultrasonic measurement)."], "ground_state": {"method": "r²SCAN", "program": "dft", "energy_above_hull_meV_per_atom": 0, "magnetic_order": "none"}, "run_times": {"this_property": ["r²SCAN relaxation in a fixed cell for the elastic constants, 2 runs (3 atoms, 7×7×7 k-mesh, 4 steps): 13 to 15 s each on 4 vCPUs (AMD EPYC)."]}}